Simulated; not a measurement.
{"formula": "TiPd6In", "space_group": "P4/mmm", "property": "surface energy and work function", "of": {"face": "(1 0 1)", "terminations": ["2 Pd, with TiPd at 0.88 Å beneath it as cut", "PdIn, with 2 Pd at 0.88 Å beneath it as cut"]}, "method": {"name": "r²SCAN on a slab", "program": "dft", "known_error": "In our r²SCAN tests, work functions were 0.2 eV too low on average and up to 0.7 (37 faces of 16 crystals), and five elements' mean surface energies within 21% of measurement; compounds' are untested."}, "notes": ["The surface stress is rough: in our test on one face of a metal, it went from 0.8 to 1.9 N/m with the mesh and the thickness.", "The slab's two sides differ, so its energy and stress are their means, and any pair of numbers is in the order of the terminations.", "The slab is bare and stoichiometric. A learned potential (PET-OMat) chose its cut and starting positions, from which r²SCAN relaxed it, with its middle held. A reconstruction may have been missed, and no other thickness was tried."], "structure": {"cell": {"a": 3.949, "c": 7.884}, "sites": [["Ti", "1a", 0, 0, 0], ["Pd", "1c", 0.5, 0.5, 0], ["Pd", "1d", 0.5, 0.5, 0.5], ["Pd", "4i", 0, 0.5, 0.239], ["In", "1b", 0, 0, 0.5]], "relaxed_in": "r²SCAN", "starting_structure": "a calculated one from the Alexandria database", "slab": {"atoms": 24, "thickness_A": 10.6, "surface_cell": {"a": 3.95, "b": 8.82, "gamma": 90.0}}}, "values": {"mean_surface_energy_J_per_m2": 1.83, "work_function_eV": [4.34, 4.24], "mean_tensile_surface_stress_averaged_over_directions_N_per_m": 1.6, "outer_atoms_move_out_from_slab_middle_A": [{"Pd": -0.06}, {"Pd": -0.15, "In": -0.08}]}, "ground_state": {"method": "r²SCAN", "program": "dft", "energy_above_hull_meV_per_atom": 0, "magnetic_order": "none"}, "notes_on_the_results": {"notes": ["The cut breaks 28.7 Pd–Pd (2.73 to 2.85 Å), 17.2 Pd–In (2.79 to 2.85 Å) and 11.5 Ti–Pd (2.73 to 2.79 Å) bonds per nm², for the two new faces together.", "Another cut of this face gives 1.83 J/m², as the mean of its two sides.", "Another cut of this face gives 1.84 J/m²."]}, "run_times": {"this_property": ["The learned potential PET-OMat, first guess at the structure, which DFT may not use (8 atoms): 14 s on 4 vCPUs (Intel Xeon).", "The learned potential PET-OMat, screening and relaxations of candidate slabs, 3 runs (at most 112 atoms): from 18 s (1 face) to 2.9 min (13 faces) on 16 vCPUs (AMD EPYC), summing to 4.0 min.", "r²SCAN relaxation in a fixed cell, 5 runs (cell with vacuum): from 17 s (16 atoms, 100 k-points, 4 steps) to 74 s (48 atoms, 25 k-points, 5 steps) on 16 vCPUs, summing to 3.8 min.", "r²SCAN single point, 4 runs: from 35 s (8 atoms, 1,764 k-points) to 95 s (8 atoms, 1,862 k-points) on 4 vCPUs (Intel Xeon), summing to 4.5 min.", "r²SCAN single point, 5 runs: from 29 s (16 atoms, 931 k-points) to 3.2 min (48 atoms, 49 k-points, cell with vacuum) on 16 vCPUs, summing to 7.1 min.", "Together these used 4.3 vCPU-hours.", "These runs were for 5 cuts of its faces together."]}}